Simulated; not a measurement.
{"formula": "RbK2GdCr2O8", "space_group": "C2", "property": "Mössbauer parameters", "of": {"nucleus": "155Gd"}, "method": {"name": "r²SCAN", "program": "dft", "known_error": "In our tests its isomer shifts missed 17 measured ones by 0.02 mm/s on average, of a range of 0.7."}, "notes": ["The parameters are for atoms at rest. Velocities are for the γ ray of 86.5 keV. They are calculated without the U, on the structure and in the magnetic order that r²SCAN+U gave. The coupling is eQVzz, for the ground level's tabulated quadrupole moment Q of +1270 mb (Stone, IAEA, INDC(NDS)-0833, 2021).", "The isomer shift is against a source in SmPd₃, from the density at the nucleus by a straight line that is fitted to the measured shifts of 17 sites. Thirteen of those sites are in closely related silicides, and none is in an oxide. In our tests on three metals, Vzz was 0.4 to 1.6 times the measured one.", "Spin–orbit coupling is left out, which can move the gradients at and beside Gd. In our tests it moved some heavy elements' by next to nothing, and Bi's in Bi₂Se₃ by over half.", "The gradients are those of the magnetic state, whose order, uneven filling of the orbitals or slight distortion can give a site a gradient or an asymmetry that the structure's symmetry forbids.", "Where the asymmetry is near 1, the signs and Vzz's axis say little.", "The remaining notes are on the crystal's structure and ground state.", "In our tests on oxides, the gap in r²SCAN with a U missed measured ones by 0.5 eV on average, and was about as often too wide as too narrow.", "r²SCAN+U can choose the wrong magnetic order, or give one to a crystal that really has none.", "With a U, an order of the d orbitals can distort a crystal far more than it really does."], "caution": "The crystal's structure or ground state is in some doubt; see the notes after the results.", "structure": {"cell": {"a": 10.264, "b": 5.935, "c": 7.618, "beta": 90.05}, "sites": [["Rb", "2a", 0, 0, 0], ["K", "4c", 0.1674, 0.5209, 0.3192], ["Gd", "2b", 0, 0.0199, 0.5], ["Cr", "4c", 0.1663, 0.5233, 0.7639], ["O", "4c", 0.0882, 0.2904, 0.6839], ["O", "4c", 0.0885, 0.7556, 0.6732], ["O", "4c", 0.1686, 0.5582, 0.976], ["O", "4c", 0.1792, 0.0247, 0.3252]], "relaxed_in": "r²SCAN+U (U = 1 eV on Cr)", "starting_structure": "a calculated one from the Open Quantum Materials Database"}, "values": {"sites": {"Gd": {"isomer_shift_mm_per_s": 0.5, "quadrupole_coupling_mm_per_s": -0.83, "Vzz_1e21_V_per_m2": -1.89, "asymmetry": 0.89, "Vzz_axis": "at 64° to its shortest bond (to O)"}}}, "ground_state": {"method": "r²SCAN+U", "program": "dft", "energy_above_hull_meV_per_atom": 73, "magnetic_order": "ferromagnetic", "kind_of_order_is_decided_in_this_method": false}, "notes_on_the_results": {"notes": ["No hyperfine field is given, since in our tests at Eu and Gd its contact part was 3 to 8 times the whole measured field.", "The remaining notes are on the crystal's structure and ground state.", "The crystal's relaxation began in space group P-3m1 with 14 atoms in the primitive cell, and didn't keep that symmetry.", "The magnetic order is undecided, since the lowest states are too close to rank with confidence.", "The electrons with a U may settle in several states, and this is the lowest that a search found in this cell."]}, "run_times": {"this_property": ["r²SCAN single point (14 atoms, 48 k-points, spin-polarised): 2.9 min on 4 vCPUs (Intel Xeon).", "r²SCAN single point (14 atoms, 160 k-points, spin-polarised): 1.7 min on 16 vCPUs (Intel Xeon).", "r²SCAN single point with electric field gradients (14 atoms, 160 k-points, spin-polarised): 1.8 min on 16 vCPUs (Intel Xeon).", "Together these used 67 vCPU-minutes."]}}